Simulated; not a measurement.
{"formula": "LuVO4", "space_group": "I4_1/amd", "property": "the electronic and static permittivities, Born charges and optical vibrations at Γ", "method": {"name": "the dielectric response, starting from the crystal as relaxed in revPBE", "program": "our DFT code", "run_in": "revPBE", "as_run": ["Our DFT code calculated the response to a field and the vibrations at Γ by perturbation theory in revPBE, for the relaxed crystal."], "by_quantity": ["birefringence: revPBE, of the electrons alone, at long wavelengths; in size", "refractive index: revPBE, of the electrons alone, at long wavelengths"], "in_general": "Perturbation theory gives the electronic permittivity and, except in most magnets, the Born charges. Where it can't take the ground state's functional, another stands in. Harmonic vibrations give the ions' part. Against measurements, r²SCAN's electronic permittivity was typically 5% off (HSE06's 2%), at worst 31% high or 66% low, and the top frequency 3%. Across 120 crystals, r²SCAN's static permittivity was typically 4% off below 20, and 21% above. Our DFT code gives the electrons' response and force constants. A repeat uses VASP. Our own scripts take slopes where runs give only forces or Berry phases, impose symmetry and sum rules, find the modes, and apply Gonze and Lee's formulas."}, "notes": ["Our DFT code calculated the response to a field and the vibrations at Γ by perturbation theory in revPBE, for the relaxed crystal."], "values": {"electronic_permittivity": 4.29, "static_permittivity": 13.9, "refractive_index": 2.071, "birefringence": 0.198, "lowest_optical_vibration_at_Γ_in_cm⁻¹": 94, "highest_vibration_at_Γ_without_the_longitudinal_shift_in_cm⁻¹": 868, "highest_vibration_at_Γ_with_the_longitudinal_shift_in_cm⁻¹": 916}, "structure": {"origin_choice": 2, "cell": {"a": 7.15, "c": 6.295}, "sites": [["Lu", "4a", 0, 0.75, 0.125], ["V", "4b", 0, 0.25, 0.375], ["O", "16h", 0, 0.0641, 0.2004]], "relaxed_in": "revPBE", "starting_structure": "a measured one from the Crystallography Open Database"}, "notes_on_the_results": {"notes": ["Electronic permittivity ε∞, with the ions held: 4.01 in the plane of a and b and 4.84 along c, with a mean of 4.29. Well below the gap and above the vibrations, the mean gives a refractive index of 2.071, and the birefringence is 0.198, with the higher index for a field along c.", "Born charges in e, as means over directions: Lu +4.39, V +3.74 (principal values +3.30, +3.30 and +4.60), O −2.03 (principal values −3.87, −1.45 and −0.78).", "Static permittivity, with the ions free and the cell held: 11.2 in the plane of a and b and 19.5 along c, with a mean of 13.9. Of the 9.66 that the ions add to the mean, 4.28 comes from the vibration at 165 cm⁻¹ (kinetic energy 50% O, 37% Lu and 12% V), 3.46 from that at 159 cm⁻¹ (37% Lu, 32% V and 31% O) and 1.02 from that at 751 cm⁻¹ (67% O and 33% V). The polar vibrations' mean frequency, weighted by what each adds and taken over inverse squares, is 179 cm⁻¹.", "Optical vibrations at Γ, without the longitudinal shift, run from 94 to 868 cm⁻¹, and number 33. The lowest one's kinetic energy is 88% Lu, and the highest one's 100% O. With the field that a long polar wave brings, the highest frequency in any direction is 916 cm⁻¹, and that vibration's kinetic energy is 66% O and 34% V."]}, "run_times": {"this_calculation": ["Our DFT code, revPBE DFPT Γ-point phonons, permittivity and Born charges with their ground state (12 atoms, 5×5×5 k-mesh, 5×5×5 k-mesh for the density and further k-points of its own for the field's response): 26 s on 16 vCPUs (Intel Xeon)."]}}